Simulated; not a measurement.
{"formula": "Ba4Sb2O", "space_group": "I4/mmm", "property": "phonon spectrum", "method": {"name": "harmonic phonons by finite displacements in r²SCAN+rVV10", "program": "Our DFT code for the forces and phonopy 4.13 for the interpolation, with our own scripts for the force constants and sums", "known_error": "In our tests of r²SCAN, 11 of 136 crystals with a measured structure had an imaginary mode, and in 7 crystals whose lowest mode was at 20i to 73i cm⁻¹, VASP's lay within 9 cm⁻¹ of it."}, "notes": ["The force constants are from frozen waves at 10 distinct wavevectors, on a superlattice that is at least 14 Å across.", "The LO–TO splitting is from Born charges and ε∞ found by perturbation theory in our DFT code with r²SCAN.", "The optical frequencies at Γ are without the shift of the longitudinal modes.", "The zone's boundary is listed only where a wave doubles the cell.", "The dispersion's lines are in the reciprocal axes of the conventional cell, and run from Γ up to the wave that doubles the primitive cell. A point with * is interpolated, which is least sure for the lowest branches, and can make a real mode imaginary. At ζ = 0 the longitudinal modes have their shift for that direction.", "A negative frequency is an imaginary one.", "Wavevectors q are in the reciprocal axes of the conventional cell.", "The values leave out spin–orbit coupling.", "The remaining notes are on the crystal's structure and ground state.", "Without spin–orbit coupling, a narrow gap in r²SCAN+rVV10 of a compound of Sb, Te, Hg or Tl can be too wide as well as too narrow.", "With spin–orbit coupling a gap in r²SCAN+rVV10 is usually too narrow, so it needn't be nearer the real one than the gap without."], "caution": "Some of these results are doubtful; see the notes after them.", "values": {"has_imaginary_modes": true, "most_imaginary_frequency_cm-1": -81, "most_imaginary_at": "Γ", "highest_frequency_cm-1": 362, "optical_frequencies_at_gamma_cm-1": [-81, 54, 54, 56, 57, 57, 77, 77, 81, 81, 86, 105, 107, 107, 112, 146, 216, 216], "highest_longitudinal_frequency_at_gamma_cm-1": 260, "frequencies_at_zone_boundary_cm-1": {"q = (1/2, 0, 1/2)": [-68, 47, 51, 52, 57, 58, 59, 71, 77, 89, 90, 92, 96, 96, 97, 105, 108, 131, 138, 233, 361], "q = (0, 0, 1)": [-40, 26, 26, 44, 44, 56, 62, 62, 62, 65, 77, 77, 78, 78, 94, 108, 108, 136, 170, 216, 216], "q = (1/2, 1/2, 0)": [13, 39, 43, 49, 55, 60, 67, 68, 73, 77, 84, 86, 88, 91, 93, 96, 123, 136, 165, 360, 360]}, "dispersion_cm-1": {"(ζ, 0, 0)": {"ζ = 0": [-81, 0, 0, 0, 54, 55, 56, 57, 57, 77, 81, 81, 86, 95, 105, 107, 112, 122, 146, 216, 260], "ζ = 1/4*": [-78, 30, 30, 53, 54, 58, 59, 60, 72, 79, 80, 82, 88, 103, 104, 106, 118, 124, 138, 227, 317], "ζ = 1/2": [-68, 46, 51, 53, 57, 58, 59, 71, 77, 82, 90, 92, 95, 96, 102, 106, 107, 131, 138, 233, 361], "ζ = 3/4*": [-65, 39, 40, 45, 49, 58, 64, 66, 73, 76, 78, 82, 88, 94, 100, 104, 115, 127, 149, 228, 307], "ζ = 1": [-40, 26, 26, 44, 44, 56, 62, 62, 62, 65, 77, 77, 78, 78, 94, 108, 108, 136, 170, 216, 216]}, "(ζ, ζ, 0)": {"ζ = 0": [-81, 0, 0, 0, 54, 55, 56, 57, 57, 77, 81, 81, 86, 95, 105, 107, 112, 122, 146, 216, 260], "ζ = 1/8*": [-79, 21, 24, 39, 54, 54, 61, 61, 63, 79, 83, 83, 83, 103, 104, 106, 112, 124, 142, 242, 281], "ζ = 1/4": [-66, 38, 40, 52, 54, 61, 65, 68, 71, 80, 82, 88, 88, 94, 101, 102, 119, 135, 137, 298, 322], "ζ = 3/8*": [-36, 42, 47, 50, 52, 62, 67, 74, 74, 76, 84, 85, 88, 92, 95, 97, 121, 134, 157, 343, 351], "ζ = 1/2": [13, 39, 43, 49, 55, 60, 67, 68, 73, 77, 84, 86, 88, 91, 93, 96, 123, 136, 165, 360, 360]}, "(0, 0, ζ)": {"ζ = 0": [0, 0, 0, 19, 54, 54, 56, 57, 57, 77, 77, 81, 81, 86, 107, 107, 112, 134, 167, 216, 216], "ζ = 1/4*": [9, 9, 9, 17, 52, 52, 56, 58, 58, 77, 77, 80, 80, 85, 107, 107, 109, 134, 168, 216, 216], "ζ = 1/2": [-24, 17, 17, 33, 49, 49, 56, 60, 60, 77, 77, 80, 80, 84, 101, 107, 107, 135, 169, 216, 216], "ζ = 3/4*": [-36, 23, 23, 46, 46, 49, 56, 62, 62, 76, 77, 77, 79, 79, 96, 108, 108, 135, 170, 216, 216], "ζ = 1": [-40, 26, 26, 44, 44, 56, 62, 62, 62, 65, 77, 77, 78, 78, 94, 108, 108, 136, 170, 216, 216]}}, "density_of_states": {"bin_width_cm-1": 20, "percent_of_modes": [0, 3, 20, 18, 24, 11, 7, 3, 0, 0, 0, 1, 1, 1, 1, 1, 1, 2, 1], "percent_imaginary": 4.7}, "mean_frequency_cm-1": null, "zero_point_energy_meV_per_atom": null, "vibrational_entropy_J_per_K_mol_atoms": null, "isochoric_heat_capacity_J_per_K_mol_atoms": null}, "structure": {"cell": {"a": 5.247, "c": 18.236}, "sites": [["Ba", "4c", 0, 0.5, 0], ["Ba", "4e", 0, 0, 0.1704], ["Sb", "4e", 0, 0, 0.3623], ["O", "2a", 0, 0, 0]], "relaxed_in": "r²SCAN+rVV10", "starting_structure": "a calculated one from the Materials Project"}, "ground_state": {"method": "r²SCAN+rVV10", "program": "our DFT code", "energy_above_hull_meV_per_atom": 0, "magnetic_order": "none"}, "notes_on_the_results": {"notes": ["There are imaginary modes at 8 of the 10 wavevectors that were calculated. The lowest calculated mode is 81i cm⁻¹ at Γ. It has 64% of its kinetic energy on O and 34% on Ba, and moves the atoms mostly along c. O moves furthest. So the crystal would distort at 0 K, unless zero-point motion prevents it. Heat can make such a structure stable, which harmonic phonons can't show.", "The sums over the modes don't count as values, since they need every mode to be real. With every imaginary mode, which is 4.7% of all, taken as a real one of the same size, the sums over the zone give a mean frequency of 102 cm⁻¹, a zero-point energy of 18.9 meV per atom, and at 298 K an entropy of 47.4 and a heat capacity of 24.2 J/(K·mol of atoms). The lowest gap in the spectrum runs from 170 to 216 cm⁻¹."]}, "run_times": {"this_property": ["Our DFT code, r²SCAN+rVV10 single point (7 atoms, 256 k-points): 15 s on 4 vCPUs (AMD EPYC).", "Our DFT code, r²SCAN+rVV10 single point, 12 runs: from 13 s (7 atoms, 256 k-points) to 33 s (14 atoms, 128 k-points) on 16 vCPUs (AMD EPYC), summing to 4.4 min.", "Our DFT code, r²SCAN+rVV10 single point, 36 runs: from 18 s (14 atoms, 128 k-points) to 66 s (28 atoms, 64 k-points) on 16 vCPUs (AMD EPYC), summing to 26 min.", "Our DFT code, r²SCAN DFPT permittivity and Born charges with their ground state (7 atoms, 100 k-points, 600-point k-mesh for the density and further k-points of its own for the field's response): 31 s on 16 vCPUs (AMD EPYC).", "phonopy, phonon spectrum and thermal properties from given force constants (7 atoms): 2 s on 4 vCPUs (AMD EPYC).", "phonopy, phonon density of states from given force constants (7 atoms): 2 s on 4 vCPUs (AMD EPYC).", "phonopy, phonon dispersion from given force constants (7 atoms): 1 s on 4 vCPUs (AMD EPYC).", "Together these used 8.2 vCPU-hours."]}}